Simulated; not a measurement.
{"formula": "Ba2BiAlS5", "space_group": "Cmc2_1", "property": "infrared spectrum", "method": {"name": "r²SCAN+rVV10, from the harmonic vibrations at Γ and the Born charges, with the response to a field in r²SCAN", "program": "dft", "known_error": "In our tests of r²SCAN on 200 measured infrared and Raman lines of 41 crystals, half of the frequencies were within 1.6% and nine in ten within 7%, soft ones worst, but no intensity was compared with a measurement."}, "notes": ["By symmetry, the optical modes are 9A2, seen in Raman spectra alone; and 17A1 + 8B1 + 17B2, seen in both Raman and infrared spectra.", "Only a few kinds of bond are examined in naming a mode's motion, so it may also stretch others.", "The lines are at their harmonic, transverse frequencies. Stability away from Γ wasn't calculated. Intensities are areas, averaged over directions and for a mole of the formula as it's written. A relative one has the largest as 100, and is null where symmetry forbids the line. Brackets give the direction of the field that is absorbed. Only the main shares of the kinetic energy are given.", "r²SCAN can greatly overstate the polar distortion of a salt of Pb or Bi, and the frequencies and the static permittivity may then be well off.", "The values leave out spin–orbit coupling.", "The remaining notes are on the crystal's structure and ground state.", "Without spin–orbit coupling, the gap in r²SCAN+rVV10 of a compound of Pb, Bi or Po can be far wider than the real one, as it is in PbTe and Bi₂Te₃.", "With spin–orbit coupling a gap in r²SCAN+rVV10 is usually too narrow, so it needn't be nearer the real one than the gap without."], "caution": "The crystal's structure or ground state is in some doubt; see the notes after the results.", "values": {"infrared_active_lines": 42, "strongest_line_cm-1": 309, "its_intensity_km_per_mol": 548, "total_intensity_km_per_mol": 4217, "highest_polar_longitudinal_frequency_cm-1": 488, "lines": [{"frequency_cm-1": 39, "symmetry": "A1 (∥ c)", "relative_intensity": 0, "raman_active": true, "kinetic_energy": "Bi 52%, S 35%"}, {"frequency_cm-1": 42, "symmetry": "A2", "relative_intensity": null, "raman_active": true, "kinetic_energy": "Bi 94%"}, {"frequency_cm-1": 48, "symmetry": "B2 (∥ b)", "relative_intensity": 0, "raman_active": true, "kinetic_energy": "Bi 47%, Ba 40%"}, {"frequency_cm-1": 49, "symmetry": "A1 (∥ c)", "relative_intensity": 0, "raman_active": true, "kinetic_energy": "Ba 84%"}, {"frequency_cm-1": 54, "symmetry": "B1 (∥ a)", "relative_intensity": 15, "raman_active": true, "kinetic_energy": "Bi 66%, Ba 28%"}, {"frequency_cm-1": 65, "symmetry": "A2", "relative_intensity": null, "raman_active": true, "kinetic_energy": "Ba 86%"}, {"frequency_cm-1": 69, "symmetry": "B2 (∥ b)", "relative_intensity": 11, "raman_active": true, "kinetic_energy": "Ba 43%, S 31%, Bi 21%"}, {"frequency_cm-1": 71, "symmetry": "A2", "relative_intensity": null, "raman_active": true, "kinetic_energy": "Ba 88%"}, {"frequency_cm-1": 74, "symmetry": "A1 (∥ c)", "relative_intensity": 2, "raman_active": true, "kinetic_energy": "Ba 53%, Bi 31%"}, {"frequency_cm-1": 75, "symmetry": "B2 (∥ b)", "relative_intensity": 2, "raman_active": true, "kinetic_energy": "Ba 57%, Bi 27%, S 15%"}, {"frequency_cm-1": 84, "symmetry": "B1 (∥ a)", "relative_intensity": 6, "raman_active": true, "kinetic_energy": "Ba 97%"}, {"frequency_cm-1": 88, "symmetry": "A1 (∥ c)", "relative_intensity": 25, "raman_active": true, "kinetic_energy": "S 40%, Ba 40%"}, {"frequency_cm-1": 90, "symmetry": "A1 (∥ c)", "relative_intensity": 1, "raman_active": true, "kinetic_energy": "Ba 40%, S 38%, Bi 16%"}, {"frequency_cm-1": 91, "symmetry": "B2 (∥ b)", "relative_intensity": 2, "raman_active": true, "kinetic_energy": "Ba 63%, S 19%, Bi 16%"}, {"frequency_cm-1": 97, "symmetry": "B2 (∥ b)", "relative_intensity": 0, "raman_active": true, "kinetic_energy": "Ba 64%, S 22%"}, {"frequency_cm-1": 107, "symmetry": "A2", "relative_intensity": null, "raman_active": true, "kinetic_energy": "S 67%, Al 24%"}, {"frequency_cm-1": 108, "symmetry": "B1 (∥ a)", "relative_intensity": 68, "raman_active": true, "kinetic_energy": "S 58%, Ba 21%, Al 20%"}, {"frequency_cm-1": 109, "symmetry": "A1 (∥ c)", "relative_intensity": 0, "raman_active": true, "kinetic_energy": "Ba 60%, S 23%"}, {"frequency_cm-1": 116, "symmetry": "B2 (∥ b)", "relative_intensity": 28, "raman_active": true, "kinetic_energy": "S 56%, Bi 19%, Al 17%"}, {"frequency_cm-1": 128, "symmetry": "A1 (∥ c)", "relative_intensity": 4, "raman_active": true, "kinetic_energy": "Ba 50%, S 23%, Bi 18%"}, {"frequency_cm-1": 128, "symmetry": "B2 (∥ b)", "relative_intensity": 0, "raman_active": true, "kinetic_energy": "Ba 60%, S 25%"}, {"frequency_cm-1": 140, "symmetry": "B1 (∥ a)", "relative_intensity": 58, "raman_active": true, "kinetic_energy": "S 84%"}, {"frequency_cm-1": 151, "symmetry": "A2", "relative_intensity": null, "raman_active": true, "kinetic_energy": "S 80%"}, {"frequency_cm-1": 169, "symmetry": "A1 (∥ c)", "relative_intensity": 7, "raman_active": true, "kinetic_energy": "S 77%, Bi 16%"}, {"frequency_cm-1": 171, "symmetry": "B2 (∥ b)", "relative_intensity": 13, "raman_active": true, "kinetic_energy": "S 85%"}, {"frequency_cm-1": 176, "symmetry": "A1 (∥ c)", "relative_intensity": 9, "raman_active": true, "kinetic_energy": "S 83%"}, {"frequency_cm-1": 184, "symmetry": "B2 (∥ b)", "relative_intensity": 5, "raman_active": true, "kinetic_energy": "S 83%"}, {"frequency_cm-1": 184, "symmetry": "B1 (∥ a)", "relative_intensity": 16, "raman_active": true, "kinetic_energy": "S 94%"}, {"frequency_cm-1": 185, "symmetry": "A2", "relative_intensity": null, "raman_active": true, "kinetic_energy": "S 92%"}, {"frequency_cm-1": 195, "symmetry": "A1 (∥ c)", "relative_intensity": 39, "raman_active": true, "kinetic_energy": "S 85%"}, {"frequency_cm-1": 198, "symmetry": "A2", "relative_intensity": null, "raman_active": true, "kinetic_energy": "S 93%"}, {"frequency_cm-1": 201, "symmetry": "B1 (∥ a)", "relative_intensity": 69, "raman_active": true, "kinetic_energy": "S 88%"}, {"frequency_cm-1": 202, "symmetry": "B2 (∥ b)", "relative_intensity": 27, "raman_active": true, "kinetic_energy": "S 92%"}, {"frequency_cm-1": 215, "symmetry": "A1 (∥ c)", "relative_intensity": 39, "raman_active": true, "kinetic_energy": "S 90%"}, {"frequency_cm-1": 221, "symmetry": "A2", "relative_intensity": null, "raman_active": true, "kinetic_energy": "S 96%"}, {"frequency_cm-1": 222, "symmetry": "B1 (∥ a)", "relative_intensity": 6, "raman_active": true, "kinetic_energy": "S 98%"}, {"frequency_cm-1": 222, "symmetry": "B2 (∥ b)", "relative_intensity": 50, "raman_active": true, "kinetic_energy": "S 92%"}, {"frequency_cm-1": 245, "symmetry": "B2 (∥ b)", "relative_intensity": 0, "raman_active": true, "kinetic_energy": "S 90%"}, {"frequency_cm-1": 245, "symmetry": "A1 (∥ c)", "relative_intensity": 13, "raman_active": true, "kinetic_energy": "S 95%"}, {"frequency_cm-1": 250, "symmetry": "A1 (∥ c)", "relative_intensity": 1, "raman_active": true, "kinetic_energy": "S 98%"}, {"frequency_cm-1": 271, "symmetry": "B2 (∥ b)", "relative_intensity": 0, "raman_active": true, "kinetic_energy": "S 92%"}, {"frequency_cm-1": 283, "symmetry": "B2 (∥ b)", "relative_intensity": 24, "raman_active": true, "kinetic_energy": "S 94%"}, {"frequency_cm-1": 284, "symmetry": "A1 (∥ c)", "relative_intensity": 0, "raman_active": true, "kinetic_energy": "S 94%"}, {"frequency_cm-1": 298, "symmetry": "A1 (∥ c)", "relative_intensity": 5, "raman_active": true, "kinetic_energy": "S 93%"}, {"frequency_cm-1": 302, "symmetry": "B2 (∥ b)", "relative_intensity": 0, "raman_active": true, "kinetic_energy": "S 94%"}, {"frequency_cm-1": 309, "symmetry": "A2", "relative_intensity": null, "raman_active": true, "kinetic_energy": "Al 54%, S 46%", "motion": "stretches Al–S"}, {"frequency_cm-1": 309, "symmetry": "B1 (∥ a)", "relative_intensity": 100, "raman_active": true, "kinetic_energy": "Al 54%, S 46%", "motion": "stretches Al–S"}, {"frequency_cm-1": 404, "symmetry": "B2 (∥ b)", "relative_intensity": 64, "raman_active": true, "kinetic_energy": "Al 63%, S 37%", "motion": "stretches Al–S"}, {"frequency_cm-1": 409, "symmetry": "A1 (∥ c)", "relative_intensity": 3, "raman_active": true, "kinetic_energy": "Al 63%, S 36%", "motion": "stretches Al–S"}, {"frequency_cm-1": 469, "symmetry": "A1 (∥ c)", "relative_intensity": 43, "raman_active": true, "kinetic_energy": "Al 63%, S 37%", "motion": "stretches Al–S"}, {"frequency_cm-1": 485, "symmetry": "B2 (∥ b)", "relative_intensity": 10, "raman_active": true, "kinetic_energy": "Al 62%, S 38%", "motion": "stretches Al–S"}]}, "structure": {"cell": {"a": 4.065, "b": 17.929, "c": 13.096}, "sites": [["Ba", "4a", 0, 0.1133, 0], ["Ba", "4a", 0, 0.1317, 0.3543], ["Bi", "4a", 0, 0.2027, 0.651], ["Al", "4a", 0, 0.4491, 0.2654], ["S", "4a", 0, 0.0264, 0.6791], ["S", "4a", 0, 0.2903, 0.0091], ["S", "4a", 0, 0.3255, 0.3072], ["S", "4a", 0, 0.346, 0.6748], ["S", "4a", 0, 0.4928, 0.9143]], "relaxed_in": "r²SCAN+rVV10", "starting_structure": "a calculated one from the Alexandria database"}, "ground_state": {"method": "r²SCAN+rVV10", "program": "dft", "energy_above_hull_meV_per_atom": 33, "magnetic_order": "none"}, "notes_on_the_results": {"notes": ["The Born charges, as means over directions and each element's atoms, are 2.78 for Ba, 4.22 for Bi, 2.42 for Al and −2.44 for S. A line's dipole needn't follow from the mean Born charges, since their principal values run from 2.81 to 5.84 for Bi, from 1.63 to 2.97 for Al and from −4.10 to −1.35 for S.", "The remaining notes are on the crystal's structure and ground state.", "The crystal lies 33 meV per atom above another structure of this formula, one built by analogy with a form of Ba₂BiGaS₅, in space group Pnma."]}, "run_times": {"this_property": ["r²SCAN+rVV10 finite-difference Γ-point phonons with their ground state (18 atoms, 40 k-points): 4.3 min on 16 vCPUs (Intel Xeon).", "r²SCAN DFPT permittivity and Born charges with their ground state (18 atoms, 40 k-points, further k-points of its own for the field's response): 52 s on 16 vCPUs (Intel Xeon).", "Together these used 82 vCPU-minutes."]}}